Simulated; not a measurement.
{"formula": "NaCo(CO3)2", "space_group": "R-3", "property": "relaxed structure and formation energy", "method": {"name": "r²SCAN+U (U = 2.3 eV on Co)", "program": "dft", "known_error": "On oxides and halides with a U in our tests, it missed measured formation enthalpies by 0.03 eV per atom and volumes by 1% on average. Its competing phases and elements may have used any of our builds. Put on one zero, their energies agreed within 0.13 meV per atom in nine of ten, but about one magnetic run in fifty ended in another state."}, "notes": ["A learned potential took the relaxation's first steps, and DFT finished it. No distortion of lower symmetry was looked for, except any that an order of spins or orbitals brings, so the crystal may be unstable against one.", "The hull is built from a list of measured and predicted phases of these elements, in the same method. Most of those were relaxed by a learned potential and then loosely by DFT, which in a few left the potential's cell as it was.", "The energies of the metals with a U, and of O₂, F₂ and Cl₂, each have a shift that is fitted to measured formation enthalpies.", "The formation energy is relative to bcc Na, Co's fitted energy, graphite and O₂'s fitted energy.", "Our list of phases has no other structure of this formula, so none was compared.", "In a compound of low-spin Fe, Co or Ni without moments, the gap in r²SCAN+U can be too wide as well as too narrow."], "caution": "Some of these results are doubtful; see the notes after them.", "structure": {"cell": {"a": 4.596, "c": 15.892}, "sites": [["Na", "3a", 0, 0, 0], ["Co", "3b", 0, 0, 0.5], ["C", "6c", 0, 0, 0.2341], ["O", "18f", 0.0333, 0.2943, 0.2366]], "relaxed_in": "r²SCAN+U (U = 2.3 eV on Co)", "before_relaxation": {"source": "a calculated one from the Alexandria database", "space_group": "R-3", "cell": {"a": 4.65, "c": 16.236}, "sites": [["Na", "3a", 0, 0, 0], ["Co", "3b", 0, 0, 0.5], ["C", "6c", 0, 0, 0.233], ["O", "18f", 0.0338, 0.2941, 0.2356]]}}, "values": {"formation_energy_eV_per_atom": -1.584, "energy_above_hull_meV_per_atom": 0, "band_gap_eV": 2.79, "gap_is_direct": false, "least_direct_gap_eV": 2.88, "density_g_per_cm3": 3.46, "volume_Å3_per_atom": 9.69, "magnetic_order": "none", "list_of_orders": [{"order": "weak moments", "energy_meV_per_magnetic_atom": 0}, {"order": "no moments", "energy_meV_per_magnetic_atom": 15.8}], "dimensions_of_bonding": 3, "is_polar": false, "nearest_neighbours_Å": {"C–O": 1.28, "Co–O": 1.92, "Na–O": 2.35}, "neighbours": {"Na": "6 O at 2.35 Å [NaO₆ octahedron, angles 82 to 98°]", "Co": "6 O at 1.92 Å [CoO₆ octahedron]", "C": "3 O at 1.28 Å", "O": "1 C at 1.28 Å, 1 Co at 1.92 Å (C–O–Co 125°) and 1 Na at 2.35 Å"}, "shortest_distances_of_other_pairs_Å": {"Na–Co": 3.75}, "lowest_mixture_of_other_formulas": [{"formula": "CoCO3", "space_group": "R-3c", "share_of_atoms": 0.5, "formation_energy_eV_per_atom": -1.523, "structure_is_from": "the Materials Project"}, {"formula": "Na2C2O5", "space_group": "P-1", "share_of_atoms": 0.45, "formation_energy_eV_per_atom": -1.802, "structure_is_from": "our own calculations"}, {"formula": "O2", "share_of_atoms": 0.05}], "energy_above_that_mixture_meV_per_atom": -12}, "notes_on_the_results": {"notes": ["Through its 6 O, Na shares corners with 6 Co and 6 C. Through its 6 O, Co shares corners with 6 Na and 6 C. Through its 3 O, C shares corners with 3 Na and 3 Co.", "The relaxed crystal is itself among the listed phases, one from Alexandria.", "It has no moments but a trace, of 0.07 μB. Its two spins still fill differently shaped orbitals. That is a mixture of low and high spin, which this method can give near a spin crossover, and which may not be real.", "This is the lowest state found from six collinear starts. The list's distances and energies, per Co, are from rougher runs with fewer k-points, on the structure relaxed from parallel spins. With the two compared states relaxed and with the full k-points, the best other state whose large spins aren't parallel, which has no moments, lies 12.7 meV per Co higher.", "Occupations of the d shells' natural orbitals, out of 1 for each spin, with U = 2.3 eV on Co: Co, majority 0.99 × 3, 0.32 × 2 and minority 1.00 × 2, 0.99, 0.28 × 2.", "A run that starts from free atoms' orbitals, with high parallel spins, ends instead in another insulating state with moments of 3.0 μB. That lies 53 meV per atom above the lowest state that a search of the orbitals finds, with both on a starting guess that a learned potential had relaxed and DFT hadn't.", "The band gap is indirect, from a point near k = (0.6, −0.32, 0.75) to the zone-boundary point k = (0, 0.5, 1). The least direct gap lies at a point near k = (0.11, 0.44, 1). Here k is in the reciprocal axes of the conventional cell."]}, "run_times": {"relaxation_and_ground_state": ["The learned potential PET-OMat, first guess at the structure, which DFT may not use (10 atoms): 9 s on 4 vCPUs (AMD EPYC).", "r²SCAN+U single point, 14 runs (10 atoms): from 5 s (81 k-points, light settings) to 42 s (98 k-points, spin-polarised) on 4 vCPUs (Intel Xeon), summing to 4.9 min.", "r²SCAN+U single point, 4 runs (spin-polarised): from 7 s (10 atoms, 448 k-points) to 17 s (20 atoms, 100 k-points, light settings) on 16 vCPUs (Intel Xeon), summing to 44 s.", "r²SCAN+U search for the lowest filling of the orbitals, 2 runs (10 atoms, 25 k-points, spin-polarised, light settings): 1.8 to 3.0 min each on 4 vCPUs (Intel Xeon).", "r²SCAN+U relaxation, 5 runs (spin-polarised): from 11 s (10 atoms, 100 k-points, 7 steps) to 32 s (20 atoms, 48 k-points, 15 steps) on 16 vCPUs, summing to 1.7 min.", "r²SCAN+U relaxation (10 atoms, 100 k-points, 6 steps): 11 s on 4 vCPUs (Intel Xeon).", "r²SCAN+U single point (10 atoms, 98 k-points, spin-polarised): 36 s on 4 vCPUs (Intel Xeon).", "r²SCAN+U single point with band energies, 3 runs (10 atoms, 448 k-points, spin-polarised): from 11 s (bands at 141 k-points) to 15 s (bands at 38 k-points) on 16 vCPUs (Intel Xeon), summing to 40 s.", "Together these used 92 vCPU-minutes."]}}